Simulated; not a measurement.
{"formula": "AuRhSe4", "space_group": "C2/m", "property": "Mössbauer parameters", "of": {"nucleus": "197Au"}, "method": {"name": "r²SCAN", "program": "dft", "known_error": "Those of linear gold(I) were 11 to 38% too small, and those of square-planar gold(III) up to 1.9 mm/s off, most of all where the measured one is near zero."}, "notes": ["Spin–orbit coupling is left out, which can move the gradients at and beside Au. In our tests it moved some heavy elements' by next to nothing, and Bi's in Bi₂Se₃ by over half."], "caution": "The crystal's structure or ground state is in some doubt; see the notes after the results.", "structure": {"cell": {"a": 11.681, "b": 3.732, "c": 6.963, "beta": 122.87}, "sites": [["Au", "2a", 0, 0, 0], ["Rh", "2d", 0, 0.5, 0.5], ["Se", "4i", 0.1129, 0, 0.7854], ["Se", "4i", 0.3384, 0, 0.6195]], "relaxed_in": "r²SCAN", "starting_structure": "a calculated one from the Alexandria database"}, "values": {"sites": {"Au": {"isomer_shift_mm_per_s": null, "quadrupole_splitting_mm_per_s": -4.51, "Vzz_1e21_V_per_m2": -42.5, "asymmetry": 0.04, "Vzz_axis": "towards a neighbouring Se"}}}, "ground_state": {"method": "r²SCAN", "program": "dft", "energy_above_hull_meV_per_atom": 96, "magnetic_order": "none"}, "notes_on_the_results": {"notes": ["The parameters are for atoms at rest. Velocities are for the γ ray of 77.3 keV. The splitting has the sign of eQVzz, for the ground level's tabulated quadrupole moment Q of +547 mb (Stone, IAEA, INDC(NDS)-0833, 2021).", "At Au the isomer shift comes out as +2.32 mm/s.", "By Löwdin's projections in the DFT code, Au's d orbitals hold 9.59 electrons, and dxy + dx²−y² − (dxz + dyz)/2 − dz² is +0.19, with z along the axis of Vzz. These counts move charge from anions to cations, so they compare only between sites with like neighbours, and to about 0.03 electron. A positive imbalance makes Vzz more positive, but uneven p orbitals, which aren't counted, often outweigh it.", "The isomer shift is against a source in Pt, from the density at the nucleus by a straight line that is fitted to the measured shifts of 12 sites. It misses those by nearly a fifth of their range, so the shift isn't given as a value.", "The remaining notes are on the crystal's structure and ground state.", "The crystal lies 96 meV per atom above another structure of this formula, one built by analogy with a form of AuIrSe₄, in space group P2/m.", "The ground state's bands, in r²SCAN, touch or overlap only slightly, and that functional can close a real gap."]}, "run_times": {"this_property": ["r²SCAN single point with electric field gradients (6 atoms, 3,388 k-points): 61 s on 16 vCPUs (Intel Xeon).", "r²SCAN single point with electric field gradients on a coarser k-mesh as a check (6 atoms, 1,600 k-points): 59 s on 4 vCPUs (Intel Xeon).", "r²SCAN single point (6 atoms, 735 k-points): 62 s on 4 vCPUs (Intel Xeon).", "Together these used 24 vCPU-minutes."]}}